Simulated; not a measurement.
{"material": "amorphous SiO₂/largely crystalline HfO₂ with an oxide layer of 75% Tl and 25% Lu", "family": "dipole layers between amorphous silica and largely crystalline hafnia", "design": {"dopant": "Tl", "codopant": "Lu", "share": 25}, "added_cations_1e14_per_cm2": {"Lu": 1.81, "Tl": 5.44}, "method": "Learned potentials made this structure. NEP89 quenched the two films, and PET-MAD relaxed them, and then, with every mass set to 25 u, melted the middle of the stack at 5000 K, held it at 3200 K for 4.5 ps, cooled it to 1400 K in 9 ps and then to 100 K, and relaxed it. r²SCAN at 500 eV (PAW, Γ point, dipole correction) then relaxed it for up to 12 steps, towards 0.12 eV/Å. Atoms tagged 0 stayed where the potentials put them, and those tagged 2 moved as one body. The undoped stacks' and crystalline oxides' values were calculated beforehand in the DFT code, with the same PAW files. A threshold shift is the vacuum step of a blank, which is the same stack with a layer of HfO₂, less this stack's.", "check_against_measurements": "This method missed its check: for six elements, differences between mean shifts were 0.32 V off, where 0.25 was allowed and predicting no change gives 0.44. That supports a large change's direction, and not its size. The other quantities are unchecked. No measured shift was compared for Lu. No measured shift was compared for Tl.", "limits": "There is no silicon channel, gate metal or fixed charge, and the layer was put at the interface by hand. The potentials have no explicit long-range electrostatics. PET-MAD's energies favour large dipoles more than r²SCAN's do, so it probably exaggerates differences between layers. The slab's free faces can set its gap. The melt's height is fixed by an assumed volume for each oxide, which the added thickness mostly repeats.", "note": "This is one small glass. Its step scatters from glass to glass by 0.6 to 1.2 V, depending on the layer, so only the mean of many is a prediction. A state's shares are as the DFT code divides it among the atoms, and another division would give other shares.", "zero_of_the_shifts": "The blank only adds HfO₂ to HfO₂, which should shift nothing, yet its vacuum step lies 0.26 ± 0.05 V from that of the stack with no layer, for an unknown cause. So the zero of these shifts is unsure by about that much, and those from the blank were mostly more negative than the measured ones.", "threshold_shift_of_all_cells_V": {"mean": -0.872, "standard_error": 0.071, "cells": 125, "mean_from_the_stack_with_no_layer": -0.607}, "r2SCAN": {"vacuum_step_hafnia_less_silica_eV": 0.033, "slab_gap_eV": 3.135, "highest_filled_state_shares": {"O": 0.65, "Si": 0.03, "Hf": 0.02, "Tl": 0.3, "Lu": 0.0}, "lowest_empty_state_shares": {"O": 0.46, "Si": 0.16, "Hf": 0.02, "Tl": 0.34, "Lu": 0.03}, "threshold_shift_V": -0.917, "largest_force_left_eV_per_angstrom": 0.156, "dopants": {"Lu": {"effective_coordination_number": 3.93, "oxygen_bond_angstrom": 2.083, "share_of_its_oxygens_on_Si": 0.38, "share_of_its_oxygens_on_Hf": 0.62}, "Tl": {"effective_coordination_number": 3.49, "oxygen_bond_angstrom": 2.661, "share_of_its_oxygens_on_Si": 0.47, "share_of_its_oxygens_on_Hf": 0.58}}, "Si_O_Si_bridges": 44, "oxygens_on_one_Si": 7, "O_O_bonds": 0}, "structure_from_the_learned_potentials": {"cell_angstrom": [10.5, 10.5, 29.0], "elements": "O Si O O O O Si O O O Si O O Si O O Si Si Si O O Si O O O Si Si O Si O O O Si O O Si Si O O Si O Si O Si O O O O Si Si O O Si O O Si O O Si O O O O O O O Si O O O Si O O O Hf O O O O O Hf O O Hf O O Hf O O O Hf O O O Hf O O O Hf O Hf O O O O O O O O O O O Hf O O Hf Hf Hf O O Hf O O Hf Hf Hf Hf Hf Hf Hf O O O Hf Hf Hf O O O O O O Hf O Tl O O Lu Tl Tl Tl O Lu O O O Tl Tl", "tags": "01001000101100110111010010110011010010011000100000010010000101110110111111221222111211221221211221211122211212222211212222212122211111112111121211111111111111", "positions_angstrom": [[7.891, 5.193, 6.283], [9.273, 1.805, 10.276], [6.822, 0.282, 8.013], [1.609, 0.13, 7.963], [1.74, 1.591, 10.281], [0.536, 1.276, 5.842], [8.693, 3.921, 6.947], [8.406, 7.182, 7.984], [5.061, 9.252, 12.379], [0.491, 7.145, 7.876], [8.856, 4.659, 10.076], [7.773, 1.926, 9.782], [2.058, 3.404, 5.333], [9.74, 7.282, 8.923], [9.704, 6.056, 10.042], [7.242, 9.205, 9.929], [4.563, 2.6, 8.222], [5.557, 7.857, 13.061], [3.994, 4.1, 12.932], [7.378, 4.891, 10.725], [5.439, 8.671, 7.716], [8.449, 8.244, 13.771], [3.94, 5.146, 5.194], [1.858, 6.798, 5.604], [3.042, 7.259, 10.127], [4.308, 0.776, 5.893], [5.955, 5.667, 10.95], [9.292, 6.951, 14.068], [6.03, 9.64, 8.866], [7.02, 7.79, 5.81], [6.392, 0.964, 11.864], [3.754, 0.851, 11.77], [7.302, 1.797, 8.279], [9.752, 8.656, 9.786], [4.41, 7.724, 5.448], [0.564, 7.515, 6.28], [8.654, 9.393, 10.762], [9.622, 7.086, 5.652], [4.414, 2.258, 5.144], [3.122, 2.093, 10.965], [9.262, 0.422, 11.134], [1.221, 1.483, 8.766], [6.127, 2.892, 8.319], [3.434, 6.524, 5.93], [4.797, 4.842, 11.696], [3.928, 3.719, 7.267], [5.436, 10.142, 5.536], [4.317, 1.161, 7.484], [8.194, 6.815, 6.404], [3.628, 3.622, 5.678], [8.135, 2.38, 6.995], [4.331, 7.296, 13.87], [0.884, 2.815, 6.262], [3.536, 6.479, 7.54], [10.12, 1.494, 8.949], [1.424, 10.497, 6.341], [8.848, 4.271, 8.508], [2.868, 0.084, 5.605], [5.616, 8.594, 6.099], [9.543, 3.332, 10.877], [0.703, 9.109, 6.023], [6.177, 7.003, 11.793], [2.866, 3.213, 12.071], [4.909, 10.168, 9.874], [10.112, 3.799, 6.174], [3.982, 2.64, 9.714], [3.95, 6.654, 9.061], [1.507, 2.741, 7.778], [5.37, 6.003, 9.424], [8.801, 9.471, 14.826], [5.154, 0.053, 11.462], [5.118, 3.243, 13.681], [0.474, 3.198, 15.187], [4.97, 1.41, 18.356], [10.075, 0.603, 22.326], [8.328, 9.987, 22.04], [8.797, 9.415, 19.195], [6.576, 9.665, 23.851], [8.326, 7.263, 21.848], [8.323, 2.013, 21.84], [7.581, 0.084, 15.932], [0.909, 1.813, 17.805], [6.312, 8.254, 19.755], [4.824, 8.517, 23.429], [3.788, 8.544, 19.878], [5.098, 4.62, 18.83], [1.324, 8.519, 23.432], [1.324, 4.74, 22.042], [6.44, 9.667, 17.25], [4.824, 9.988, 22.037], [8.324, 3.264, 23.426], [2.978, 2.98, 19.228], [8.325, 4.738, 22.04], [10.468, 3.928, 19.542], [5.274, 9.689, 18.799], [3.076, 1.972, 23.796], [3.079, 7.223, 23.804], [8.471, 1.876, 15.023], [6.575, 5.852, 22.331], [3.019, 5.892, 20.184], [8.207, 7.648, 19.746], [3.102, 9.969, 17.782], [4.822, 4.74, 22.041], [6.571, 7.224, 23.799], [6.574, 1.972, 23.794], [7.297, 2.958, 19.502], [8.55, 1.083, 17.498], [4.821, 7.264, 21.844], [4.814, 7.371, 17.774], [4.822, 2.014, 21.84], [10.071, 1.971, 23.799], [1.324, 9.989, 22.039], [3.074, 0.603, 22.325], [1.321, 7.266, 21.85], [6.457, 0.413, 20.16], [1.237, 5.835, 19.254], [8.326, 8.516, 23.43], [9.712, 2.554, 16.562], [3.073, 9.665, 23.852], [1.321, 2.016, 21.842], [4.823, 3.264, 23.426], [10.076, 9.663, 23.855], [10.072, 7.221, 23.808], [2.13, 9.291, 19.46], [10.074, 5.854, 22.334], [1.117, 2.356, 19.813], [1.323, 3.266, 23.428], [6.576, 0.601, 22.324], [3.073, 5.854, 22.333], [8.307, 0.815, 19.465], [10.165, 0.948, 20.226], [3.047, 4.912, 13.935], [6.06, 0.631, 14.827], [4.923, 6.575, 19.562], [8.461, 4.656, 19.22], [5.236, 2.902, 19.662], [6.574, 4.412, 23.854], [6.832, 5.822, 20.267], [1.084, 7.753, 18.805], [2.593, 0.65, 20.127], [8.832, 4.048, 17.344], [10.074, 4.412, 23.856], [3.036, 1.532, 17.747], [3.072, 4.412, 23.856], [0.377, 1.415, 13.518], [3.252, 2.404, 16.061], [6.826, 8.096, 14.05], [2.212, 4.165, 15.716], [3.733, 0.182, 14.593], [10.067, 7.093, 16.309], [6.376, 6.01, 16.252], [8.581, 8.745, 12.211], [6.768, 2.066, 13.574], [9.799, 6.148, 20.178], [1.636, 5.269, 17.435], [8.166, 6.428, 18.172], [2.128, 7.134, 12.577], [3.069, 7.599, 16.164]]}, "structure_after_r2SCAN": {"cell_angstrom": [10.5, 10.5, 29.0], "elements": "O Si O O O O Si O O O Si O O Si O O Si Si Si O O Si O O O Si Si O Si O O O Si O O Si Si O O Si O Si O Si O O O O Si Si O O Si O O Si O O Si O O O O O O O Si O O O Si O O O Hf O O O O O Hf O O Hf O O Hf O O O Hf O O O Hf O O O Hf O Hf O O O O O O O O O O O Hf O O Hf Hf Hf O O Hf O O Hf Hf Hf Hf Hf Hf Hf O O O Hf Hf Hf O O O O O O Hf O Tl O O Lu Tl Tl Tl O Lu O O O Tl Tl", "tags": "01001000101100110111010010110011010010011000100000010010000101110110111111221222111211221221211221211122211212222211212222212122211111112111121211111111111111", "positions_angstrom": [[7.891, 5.193, 6.283], [9.276, 1.806, 10.287], [6.822, 0.282, 8.013], [1.609, 0.13, 7.963], [1.737, 1.593, 10.274], [0.536, 1.276, 5.842], [8.693, 3.921, 6.947], [8.406, 7.182, 7.984], [4.865, 9.106, 12.273], [0.491, 7.145, 7.876], [8.872, 4.654, 10.079], [7.773, 1.916, 9.784], [2.058, 3.404, 5.333], [9.74, 7.282, 8.923], [9.705, 6.062, 10.037], [7.235, 9.19, 9.923], [4.563, 2.6, 8.222], [5.468, 7.75, 12.953], [4.018, 3.947, 13.028], [7.38, 4.848, 10.688], [5.439, 8.671, 7.716], [8.391, 7.865, 13.589], [3.94, 5.146, 5.194], [1.858, 6.798, 5.604], [2.794, 6.768, 10.166], [4.308, 0.776, 5.893], [5.946, 5.547, 10.974], [8.877, 6.383, 13.59], [6.03, 9.64, 8.866], [7.02, 7.79, 5.81], [6.37, 0.751, 11.874], [3.726, 0.828, 11.756], [7.302, 1.797, 8.279], [9.752, 8.679, 9.74], [4.41, 7.724, 5.448], [0.564, 7.515, 6.28], [8.65, 9.375, 10.741], [9.622, 7.086, 5.652], [4.414, 2.258, 5.144], [3.114, 2.085, 10.964], [9.248, 0.404, 11.132], [1.221, 1.483, 8.766], [6.127, 2.892, 8.319], [3.434, 6.524, 5.93], [4.917, 4.737, 11.889], [3.928, 3.719, 7.267], [5.436, 10.142, 5.536], [4.317, 1.161, 7.484], [8.194, 6.815, 6.404], [3.628, 3.622, 5.678], [8.135, 2.38, 6.995], [4.306, 7.081, 13.767], [0.884, 2.815, 6.262], [3.536, 6.479, 7.54], [10.117, 1.482, 8.952], [1.424, 10.497, 6.341], [8.848, 4.271, 8.508], [2.868, 0.084, 5.605], [5.616, 8.594, 6.099], [9.569, 3.334, 10.848], [0.703, 9.109, 6.023], [6.145, 6.975, 11.671], [2.882, 3.232, 12.037], [4.87, 10.134, 9.841], [10.112, 3.799, 6.174], [3.982, 2.631, 9.71], [3.805, 6.361, 9.098], [1.507, 2.741, 7.778], [5.246, 5.774, 9.468], [8.919, 8.8, 14.836], [5.067, -0.043, 11.444], [5.053, 2.981, 13.752], [0.256, 2.502, 15.066], [4.658, 0.568, 18.208], [9.732, -0.285, 22.103], [7.984, 9.099, 21.816], [8.451, 8.586, 18.983], [6.232, 8.777, 23.628], [7.983, 6.375, 21.624], [7.98, 1.126, 21.616], [7.345, -0.714, 15.735], [0.635, 0.937, 17.604], [5.987, 7.39, 19.523], [4.481, 7.63, 23.205], [3.456, 7.714, 19.649], [4.761, 3.801, 18.581], [0.981, 7.631, 23.208], [0.98, 3.853, 21.818], [6.156, 8.852, 16.997], [4.481, 9.1, 21.813], [7.981, 2.377, 23.202], [2.668, 2.132, 19.089], [7.982, 3.85, 21.816], [10.11, 3.046, 19.24], [4.977, 8.834, 18.561], [2.732, 1.084, 23.572], [2.736, 6.336, 23.581], [8.41, 1.071, 14.839], [6.231, 4.964, 22.107], [2.689, 5.045, 19.968], [7.892, 6.82, 19.537], [2.827, 9.146, 17.528], [4.479, 3.852, 21.817], [6.228, 6.336, 23.576], [6.23, 1.085, 23.57], [6.96, 2.121, 19.27], [8.245, 0.302, 17.29], [4.478, 6.377, 21.621], [4.472, 6.594, 17.561], [4.479, 1.126, 21.616], [9.728, 1.083, 23.575], [0.981, 9.101, 21.815], [2.731, -0.285, 22.101], [0.978, 6.379, 21.626], [6.144, -0.478, 19.948], [0.908, 4.998, 19.056], [7.983, 7.629, 23.207], [9.524, 1.779, 16.425], [2.73, 8.777, 23.628], [0.978, 1.128, 21.618], [4.48, 2.377, 23.202], [9.733, 8.776, 23.632], [9.729, 6.334, 23.584], [1.808, 8.434, 19.163], [9.731, 4.967, 22.11], [0.779, 1.499, 19.615], [0.98, 2.379, 23.204], [6.233, -0.286, 22.1], [2.73, 4.967, 22.109], [7.964, 0.0, 19.255], [9.816, 0.115, 20.009], [3.038, 4.653, 14.092], [5.855, 0.186, 14.803], [4.588, 5.736, 19.349], [8.107, 3.828, 18.957], [4.895, 2.108, 19.469], [6.23, 3.525, 23.63], [6.488, 4.953, 20.038], [0.755, 6.888, 18.517], [2.202, -0.221, 19.86], [8.482, 3.25, 17.068], [9.73, 3.524, 23.632], [2.746, 0.71, 17.584], [2.729, 3.525, 23.632], [0.081, 0.288, 13.588], [3.028, 1.645, 15.935], [6.757, 8.116, 13.909], [2.033, 3.417, 15.556], [3.554, -0.507, 14.551], [9.631, 5.775, 15.855], [6.069, 5.549, 16.023], [8.654, 8.673, 12.172], [6.655, 1.696, 13.705], [9.461, 5.273, 19.948], [1.392, 4.406, 17.275], [7.835, 5.631, 17.946], [2.004, 6.784, 12.61], [2.678, 6.871, 15.998]]}, "run_times": ["melt and quench of 2 cells with the learned potential PET-MAD, 64 runs (158 atoms): 1,978 to 5,809 s each on 4 vCPUs (AMD EPYC, Intel Xeon).", "r²SCAN relaxation, 126 runs (158 atoms): 113 to 1,008 s each on 16 vCPUs (AMD EPYC, Intel Xeon).", "HSE06 single point, 3 runs (158 atoms): 393 to 486 s each on 16 vCPUs (AMD EPYC)."]}